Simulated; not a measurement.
{"series": "Core levels after adsorption of compounds of W on bare NiAl(110)", "what_changes": "the ligands", "about": "These values are gathered from the members' own records, and the series may have further members that aren't given here. A pair of members is compared in the methods that have both. The methods disagree on it if two put it in opposite orders, each by more than any stated margin, and it's otherwise too close to tell if one is within that margin. Signs are counted likewise. A percentage is null where the mean size is within the margin. Agreement between methods doesn't show that they're right.", "quantities": [{"quantity": "W 4f7/2 binding energy from the Fermi level, in eV", "methods_and_checks": ["Plane-wave PAW DFT in VASP 6.6.1, as the difference of total energies with and without a core hole, corrected on a surface for the hole's periodic images. Each functional takes the same structure, which r²SCAN+rVV10 in our DFT code relaxed, mostly from a learned potential's proposal. Each element's binding energies are tied to one measured line, so the functionals' agreement on their size shows little, and it's their changes between members that test them. The runs have a frozen core, and on our test molecules r²SCAN's 2p shifts of Al, Si, P and S were on average 6 to 7% larger than all-electron PySCF's, by up to 0.6 eV, and some metals' were off by as large a share or more. A small shift whose initial- and final-state parts nearly cancel can be off by a larger one. A member with unlike atoms of an element gives the sort that its note names. Unless the quantity names an element, that atom can be of another element from one member to the next, as the one that binds comes first. Outside metals each face has its own zero, its vacuum level, so a change of binding energy between faces includes that of their potentials, and spectra wouldn't show it as it stands. Members can differ in their site and coverage, and their own records have the known errors."], "members": [{"member": "WOCl4", "note": "4f7/2 of W in WOCl4, bonded to O and 4 Cl, and to Ni of the surface; its own record has a doubt; its sort is unchecked against measurements", "r²SCAN": 32.87, "RPBE": 32.76, "PBEsol": 32.74}, {"member": "WCl5", "note": "4f7/2 of W in WCl5, bonded to 5 Cl, and to Ni of the surface; its own record has a doubt; its sort is unchecked against measurements", "r²SCAN": 32.09, "RPBE": 32.15, "PBEsol": 32.15}, {"member": "WF6", "note": "4f7/2 of W in WF6, bonded to 6 F, and to Ni of the surface; its own record has a doubt; its sort is unchecked against measurements", "r²SCAN": 33.86, "RPBE": 33.75, "PBEsol": 33.74}, {"member": "WCl6", "note": "4f7/2 of W in WCl6, bonded to 6 Cl, and to 2 Ni and 2 Al of the surface; its own record has a doubt; its sort is unchecked against measurements", "r²SCAN": 32.47, "RPBE": 32.57, "PBEsol": 32.6}, {"member": "W(CO)6", "note": "4f7/2 of W in W(CO)6, bonded to 6 C; its sort is unchecked against measurements", "r²SCAN": 31.94, "RPBE": 31.91, "PBEsol": 31.88}], "agreement": {"margin": 0.1, "all methods": {"on_each_member's_sign": {"agree": 5, "disagree": 0}, "on_each_pair's_order": {"agree": 10, "disagree": 0}}, "RPBE against r²SCAN": {"on_each_member's_sign": {"agree": 5, "disagree": 0}, "on_each_pair's_order": {"agree": 10, "disagree": 0}, "mean_difference": -0.018, "mean_absolute_difference_as_percent_of_the_mean_size": 0.3, "mean_absolute_difference_in_changes_between_members_as_percent_of_their_mean_size": 12.8}, "PBEsol against r²SCAN": {"on_each_member's_sign": {"agree": 5, "disagree": 0}, "on_each_pair's_order": {"agree": 10, "disagree": 0}, "mean_difference": -0.024, "mean_absolute_difference_as_percent_of_the_mean_size": 0.3, "mean_absolute_difference_in_changes_between_members_as_percent_of_their_mean_size": 15.2}}}, {"quantity": "shift of the named atom's line from the free molecule's, in eV", "methods_and_checks": ["Plane-wave PAW DFT in VASP 6.6.1, as the difference of total energies with and without a core hole, corrected on a surface for the hole's periodic images. Each functional takes the same structure, which r²SCAN+rVV10 in our DFT code relaxed, mostly from a learned potential's proposal. Each element's binding energies are tied to one measured line, so the functionals' agreement on their size shows little, and it's their changes between members that test them. The runs have a frozen core, and on our test molecules r²SCAN's 2p shifts of Al, Si, P and S were on average 6 to 7% larger than all-electron PySCF's, by up to 0.6 eV, and some metals' were off by as large a share or more. A small shift whose initial- and final-state parts nearly cancel can be off by a larger one. A member with unlike atoms of an element gives the sort that its note names. Unless the quantity names an element, that atom can be of another element from one member to the next, as the one that binds comes first. Outside metals each face has its own zero, its vacuum level, so a change of binding energy between faces includes that of their potentials, and spectra wouldn't show it as it stands. Members can differ in their site and coverage, and their own records have the known errors."], "members": [{"member": "WOCl4", "note": "4f7/2 of W in WOCl4, bonded to O and 4 Cl, and to Ni of the surface; counted from free WOCl4's W bonded to O and 4 Cl; its own record has a doubt; its sort is unchecked against measurements", "r²SCAN": -5.19, "RPBE": -5.04, "PBEsol": -4.86}, {"member": "WF6", "note": "4f7/2 of W in WF6, bonded to 6 F, and to Ni of the surface; counted from free WF6's W bonded to 6 F; its own record has a doubt; its sort is unchecked against measurements", "r²SCAN": -7.18, "RPBE": -6.81, "PBEsol": -6.63}, {"member": "WCl6", "note": "4f7/2 of W in WCl6, bonded to 6 Cl, and to 2 Ni and 2 Al of the surface; counted from free WCl6's W bonded to 6 Cl; its own record has a doubt; its sort is unchecked against measurements", "r²SCAN": -5.88, "RPBE": -5.47, "PBEsol": -5.22}], "agreement": {"margin": 0.1, "all methods": {"on_each_member's_sign": {"agree": 3, "disagree": 0}, "on_each_pair's_order": {"agree": 3, "disagree": 0}}, "RPBE against r²SCAN": {"on_each_member's_sign": {"agree": 3, "disagree": 0}, "on_each_pair's_order": {"agree": 3, "disagree": 0}, "mean_difference": 0.31, "mean_absolute_difference_as_percent_of_the_mean_size": 5.1, "mean_absolute_difference_in_changes_between_members_as_percent_of_their_mean_size": 13.1}, "PBEsol against r²SCAN": {"on_each_member's_sign": {"agree": 3, "disagree": 0}, "on_each_pair's_order": {"agree": 3, "disagree": 0}, "mean_difference": 0.513, "mean_absolute_difference_as_percent_of_the_mean_size": 8.4, "mean_absolute_difference_in_changes_between_members_as_percent_of_their_mean_size": 16.6}}}, {"quantity": "Cl 2p3/2 binding energy from the Fermi level, in eV", "methods_and_checks": ["Plane-wave PAW DFT in VASP 6.6.1, as the difference of total energies with and without a core hole, corrected on a surface for the hole's periodic images. Each functional takes the same structure, which r²SCAN+rVV10 in our DFT code relaxed, mostly from a learned potential's proposal. Each element's binding energies are tied to one measured line, so the functionals' agreement on their size shows little, and it's their changes between members that test them. The runs have a frozen core, and on our test molecules r²SCAN's 2p shifts of Al, Si, P and S were on average 6 to 7% larger than all-electron PySCF's, by up to 0.6 eV, and some metals' were off by as large a share or more. A small shift whose initial- and final-state parts nearly cancel can be off by a larger one. A member with unlike atoms of an element gives the sort that its note names. Unless the quantity names an element, that atom can be of another element from one member to the next, as the one that binds comes first. Outside metals each face has its own zero, its vacuum level, so a change of binding energy between faces includes that of their potentials, and spectra wouldn't show it as it stands. Members can differ in their site and coverage, and their own records have the known errors."], "members": [{"member": "WOCl4", "note": "2p3/2 of Cl in WOCl4, bonded to W, and to Al of the surface; the mean of 1 at 198.36 and 2 at 198.92 in r²SCAN; its own record has a doubt; its sort is unchecked against measurements", "r²SCAN": 198.73, "RPBE": 198.78, "PBEsol": 198.82}, {"member": "WCl5", "note": "2p3/2 of Cl in WCl5, bonded to W, and to Al of the surface; its sort is unchecked against measurements", "r²SCAN": 198.68, "RPBE": 198.78, "PBEsol": 198.84}, {"member": "WCl6", "note": "2p3/2 of Cl in WCl6, bonded to W, and to Ni of the surface; its own record has a doubt; its sort is unchecked against measurements", "r²SCAN": 198.79, "RPBE": 198.91, "PBEsol": 198.97}], "agreement": {"margin": 0.1, "all methods": {"on_each_member's_sign": {"agree": 3, "disagree": 0}, "on_each_pair's_order": {"agree": 1, "disagree": 0, "too_close_to_tell": 2}}, "RPBE against r²SCAN": {"on_each_member's_sign": {"agree": 3, "disagree": 0}, "on_each_pair's_order": {"agree": 1, "disagree": 0, "too_close_to_tell": 2}, "mean_difference": 0.09, "mean_absolute_difference_as_percent_of_the_mean_size": 0.0, "mean_absolute_difference_in_changes_between_members_as_percent_of_their_mean_size": null}, "PBEsol against r²SCAN": {"on_each_member's_sign": {"agree": 3, "disagree": 0}, "on_each_pair's_order": {"agree": 1, "disagree": 0, "too_close_to_tell": 2}, "mean_difference": 0.143, "mean_absolute_difference_as_percent_of_the_mean_size": 0.1, "mean_absolute_difference_in_changes_between_members_as_percent_of_their_mean_size": null}}}, {"quantity": "O 1s binding energy from the Fermi level, in eV", "methods_and_checks": ["Plane-wave PAW DFT in VASP 6.6.1, as the difference of total energies with and without a core hole, corrected on a surface for the hole's periodic images. Each functional takes the same structure, which r²SCAN+rVV10 in our DFT code relaxed, mostly from a learned potential's proposal. Each element's binding energies are tied to one measured line, so the functionals' agreement on their size shows little, and it's their changes between members that test them. The runs have a frozen core, and on our test molecules r²SCAN's 2p shifts of Al, Si, P and S were on average 6 to 7% larger than all-electron PySCF's, by up to 0.6 eV, and some metals' were off by as large a share or more. A small shift whose initial- and final-state parts nearly cancel can be off by a larger one. A member with unlike atoms of an element gives the sort that its note names. Unless the quantity names an element, that atom can be of another element from one member to the next, as the one that binds comes first. Outside metals each face has its own zero, its vacuum level, so a change of binding energy between faces includes that of their potentials, and spectra wouldn't show it as it stands. Members can differ in their site and coverage, and their own records have the known errors."], "members": [{"member": "WOCl4", "note": "1s of O in WOCl4, bonded to W, and to Al of the surface; its own record has a doubt; its sort is unchecked against measurements", "r²SCAN": 530.49, "RPBE": 530.68, "PBEsol": 530.91}, {"member": "W(CO)6", "note": "1s of O in W(CO)6, bonded to C, and to Al of the surface; its sort is unchecked against measurements", "r²SCAN": 531.63, "RPBE": 531.6, "PBEsol": 531.74}], "agreement": {"margin": 0.1, "all methods": {"on_each_member's_sign": {"agree": 2, "disagree": 0}, "on_each_pair's_order": {"agree": 1, "disagree": 0}}, "RPBE against r²SCAN": {"on_each_member's_sign": {"agree": 2, "disagree": 0}, "on_each_pair's_order": {"agree": 1, "disagree": 0}, "mean_difference": 0.08, "mean_absolute_difference_as_percent_of_the_mean_size": 0.0, "mean_absolute_difference_in_changes_between_members_as_percent_of_their_mean_size": 19.3}, "PBEsol against r²SCAN": {"on_each_member's_sign": {"agree": 2, "disagree": 0}, "on_each_pair's_order": {"agree": 1, "disagree": 0}, "mean_difference": 0.265, "mean_absolute_difference_as_percent_of_the_mean_size": 0.0, "mean_absolute_difference_in_changes_between_members_as_percent_of_their_mean_size": 27.2}}}, {"quantity": "shift from the substrate's own line, of a surface atom that the species has changed, in eV", "methods_and_checks": ["Plane-wave PAW DFT in VASP 6.6.1, as the difference of total energies with and without a core hole, corrected on a surface for the hole's periodic images. Each functional takes the same structure, which r²SCAN+rVV10 in our DFT code relaxed, mostly from a learned potential's proposal. Each element's binding energies are tied to one measured line, so the functionals' agreement on their size shows little, and it's their changes between members that test them. The runs have a frozen core, and on our test molecules r²SCAN's 2p shifts of Al, Si, P and S were on average 6 to 7% larger than all-electron PySCF's, by up to 0.6 eV, and some metals' were off by as large a share or more. A small shift whose initial- and final-state parts nearly cancel can be off by a larger one. A member with unlike atoms of an element gives the sort that its note names. Unless the quantity names an element, that atom can be of another element from one member to the next, as the one that binds comes first. Outside metals each face has its own zero, its vacuum level, so a change of binding energy between faces includes that of their potentials, and spectra wouldn't show it as it stands. Members can differ in their site and coverage, and their own records have the known errors."], "members": [{"member": "WOCl4", "note": "2p3/2 of surface Ni bonded to 6 Al and 4 Ni, and to W of the species; its own record has a doubt; its sort is unchecked against measurements", "r²SCAN": 0.19, "RPBE": 0.15, "PBEsol": 0.14}, {"member": "WCl5", "note": "2p3/2 of surface Ni bonded to 6 Al and 4 Ni, and to W of the species; its sort is unchecked against measurements", "r²SCAN": 0.29, "RPBE": 0.31, "PBEsol": 0.31}, {"member": "WF6", "note": "2p3/2 of surface Ni bonded to 6 Al and 3 Ni, and to W of the species; its own record has a doubt; its sort is unchecked against measurements", "r²SCAN": 0.26, "RPBE": 0.27, "PBEsol": 0.27}, {"member": "WCl6", "note": "2p3/2 of surface Ni bonded to 6 Al and 4 Ni, and to Cl and W of the species; its own record has a doubt; its sort is unchecked against measurements", "r²SCAN": -0.14, "RPBE": -0.15, "PBEsol": -0.14}, {"member": "W(CO)6", "note": "2p3/2 of surface Ni bonded to 6 Al and 4 Ni, and to C of the species; its sort is unchecked against measurements", "r²SCAN": 0.73, "RPBE": 0.67, "PBEsol": 0.66}], "agreement": {"margin": 0.1, "all methods": {"on_each_member's_sign": {"agree": 5, "disagree": 0}, "on_each_pair's_order": {"agree": 7, "disagree": 0, "too_close_to_tell": 3}}, "RPBE against r²SCAN": {"on_each_member's_sign": {"agree": 5, "disagree": 0}, "on_each_pair's_order": {"agree": 7, "disagree": 0, "too_close_to_tell": 3}, "mean_difference": -0.016, "mean_absolute_difference_as_percent_of_the_mean_size": 8.7, "mean_absolute_difference_in_changes_between_members_as_percent_of_their_mean_size": 11.4}, "PBEsol against r²SCAN": {"on_each_member's_sign": {"agree": 5, "disagree": 0}, "on_each_pair's_order": {"agree": 7, "disagree": 0, "too_close_to_tell": 3}, "mean_difference": -0.018, "mean_absolute_difference_as_percent_of_the_mean_size": 9.3, "mean_absolute_difference_in_changes_between_members_as_percent_of_their_mean_size": 13.0}}}]}